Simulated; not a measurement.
{"formula": "Ag2CoV2Se6", "space_group": "C2/m", "property": "band gap", "method": {"name": "HSE06, without phonons or spin–orbit coupling", "program": "dft", "known_error": "In our tests on 44 magnetic insulators of 3d metals, HSE06 missed the measured gap, mostly an edge of absorption, by 0.7 eV on average, and was usually too wide."}, "notes": ["The least direct gap is taken within one spin.", "If this gap lies between the filled and the empty d levels of Co, HSE06 may overstate it, since in pyrite it sets such levels over 1 eV farther apart than GW does (Zhang and Jiang, 2021, Front. Chem. 9, 747972).", "HSE06's band edges were sought on its k-mesh, at points where the ground state's bands lie at or near their edges, and where its own levels pointed to a narrower gap. So a place that symmetry doesn't fix is usually taken from those bands, and is only rough.", "HSE06 can open a false gap in a magnetic chalcogenide, pnictide or intermetallic compound of V, Cr, Fe, Co or Ni that is really a metal, or make a real gap far too wide: in one of our tests three times the measured one.", "Coordinates of k are in the reciprocal axes of the conventional cell.", "The remaining notes are on the crystal's structure and ground state.", "r²SCAN can give a metal moments that are too large, or that the real one lacks, and can choose the wrong order."], "caution": "The crystal's structure or ground state is in some doubt; see the notes after the results.", "structure": {"cell": {"a": 6.135, "b": 10.599, "c": 15.233, "beta": 81.17}, "sites": [["Ag", "4g", 0, 0.1467, 0], ["Ag", "4h", 0, 0.1434, 0.5], ["Co", "4i", 0.0333, 0, 0.248], ["V", "8j", 0.0047, 0.3593, 0.7535], ["Se", "4i", 0.3316, 0, 0.6551], ["Se", "4i", 0.3717, 0, 0.1388], ["Se", "8j", 0.113, 0.1618, 0.8365], ["Se", "8j", 0.1317, 0.1694, 0.3381]], "relaxed_in": "r²SCAN", "starting_structure": "a calculated one from the Alexandria database"}, "values": {"band_gap_eV": 0.69, "gap_type": "between opposite spins", "valence_top_at": "Γ", "conduction_bottom_at": "zone-boundary point k = (0.5, 0.5, 0)", "least_direct_gap_eV": 1.16, "least_direct_gap_at": "near k = (0.07, 0.33, 0.33)"}, "ground_state": {"method": "r²SCAN", "program": "dft", "energy_above_hull_meV_per_atom": 58, "band_gap_eV": 0.0, "magnetic_order": "ferromagnetic", "kind_of_order_is_decided_in_this_method": false}, "notes_on_the_results": {"notes": ["The valence top is in the minority spin, and the conduction bottom in the other.", "The structure was relaxed as a metal's, since r²SCAN leaves it no gap.", "The remaining notes are on the crystal's structure and ground state.", "The crystal's relaxation began in space group C2/m with 11 atoms in the primitive cell, and didn't keep that symmetry.", "The magnetic order is undecided, since an order that lay near or below parallel spins in rougher runs has no final run on this structure.", "The ground state's bands, in r²SCAN, touch or overlap only slightly, and that functional can close a real gap."]}, "run_times": {"this_property": ["HSE06 single point with band energies, 2 runs (22 atoms, 45 k-points, bands at 7 k-points, spin-polarised): 5.0 to 8.3 min each on 32 vCPUs (Intel Xeon).", "PBEsol+U single point, 6 runs (22 atoms, 9 k-points, spin-polarised): 29 to 65 s each on 4 vCPUs (Intel Xeon), summing to 4.5 min.", "PBEsol+U search for the lowest filling of the orbitals (22 atoms, 9 k-points, spin-polarised, light settings): 17 min on 4 vCPUs (Intel Xeon).", "Together these used 8.5 vCPU-hours."]}}